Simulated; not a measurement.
{"formula": "BaTi4O9", "space_group": "Pmmn", "property": "lattice thermal conductivity", "of": {"temperature_K": 600}, "method": {"name": "the phonons' Boltzmann equation with three-phonon, four-phonon and isotope scattering, and wave-like tunnelling between branches, on forces from r²SCAN", "program": "The DFT code, phono3py 4.13 and FourPhonon 1.3, with our own scripts for the force constants", "known_error": "In our tests near 300 K, some in PBEsol, crystals that were too anharmonic for this method or had imaginary modes came out at 0.3 to 4 times the measured value."}, "notes": ["The crystal is taken as perfectly ordered, and any mixing of its elements on one kind of site, as in a solid solution, would usually lower the conductivity, and greatly if their masses differ widely.", "Wavevectors q are in the reciprocal axes of the conventional cell.", "The remaining notes are on the crystal's structure and ground state.", "In a wide-gap oxide of Ti, V, Nb, Ta, Mo or W, the gap in r²SCAN is typically 0 to 15% below the measured edge of absorption, by our tests."], "caution": "Some of these results are doubtful; see the notes after them.", "values": {"conductivity_W_per_m_K": null}, "structure": {"origin_choice": 2, "cell": {"a": 3.786, "b": 14.571, "c": 6.323}, "sites": [["Ba", "2a", 0.25, 0.25, 0.2118], ["Ti", "4e", 0.25, 0.538, 0.695], ["Ti", "4e", 0.25, 0.6284, 0.248], ["O", "2b", 0.25, 0.75, 0.1604], ["O", "4e", 0.25, 0.0104, 0.3485], ["O", "4e", 0.25, 0.0994, 0.7593], ["O", "4e", 0.25, 0.5956, 0.938], ["O", "4e", 0.25, 0.6511, 0.5431]], "relaxed_in": "r²SCAN", "starting_structure": "a calculated one from the Materials Project"}, "ground_state": {"method": "r²SCAN", "program": "dft", "energy_above_hull_meV_per_atom": 9, "magnetic_order": "none"}, "notes_on_the_results": {"notes": ["The conductivity isn't settled, since at 600 K the calculated widths of its phonons are on average 9.1% of their frequencies, and we trust this perturbation theory only up to 8%. The fitted force constants give no imaginary phonon.", "The solution itself came to 1.80 W/(m K), as a mean over directions. That and the figures below may be far off, and count as no values. In our tests, crystals that were too anharmonic mostly came out at 0.4 to 0.9 times their measured conductivities, but CuI at 4 times. The force constants were fitted to the forces in 50 randomly displaced supercells, with Born charges found by perturbation theory with r²SCAN.", "By direction, the solution came to 2.38 W/(m K) along a, 1.41 along b and 1.60 along c.", "The heat capacity is 3.06 MJ/(m³ K). In displacements as large as classical thermal motion's, the cubic forces are 21% of the harmonic ones. The strongest bonds set that figure, which says little of a loosely held atom. Over all the modes, most of which carry little heat, the phonons' widths are on average 9.1% of their frequencies. Four-phonon collisions make 17% of the scattering of those that carry the heat.", "Half of the heat is carried by phonons below 157 cm⁻¹, and nine tenths below 505, in a spectrum that reaches 947. Half is carried by free paths of over 0.79 nm, in modes that hold 6.9% of the heat capacity. Half is carried by phonons that are faster than 2.6 km/s, and half by those that live longer than 0.32 ps. These medians follow whichever modes still carry the heat, so more scattering can raise them.", "By frequency, in steps of 100 cm⁻¹ from zero, the shares of the heat are 34, 22, 14, 16, 5, 3, 2 and 2%, with 3% above 800. By branch, counted from the lowest at each wavevector, the first 6 carry 7, 9, 1, 1, 7 and 2%, and the other 78 together 73%.", "These are the 8 modes with the largest shares of the heat on this mesh of 231 wavevectors, each with its number of equivalent wavevectors, its frequency, speed and lifetime, and their joint share: branch 5 at q = (0, 1/3, 0), ×2, 54 cm⁻¹, 5.8 km/s, 3.2 ps, 2.6%; branch 2 at q = (0, 1/3, 0), ×2, 24 cm⁻¹, 2.9 km/s, 8.2 ps, 1.7%; branch 2 at q = (0, 0, 1/7), ×2, 26 cm⁻¹, 3.2 km/s, 6.8 ps, 1.6%; branch 1 at q = (0, 0, 1/7), ×2, 26 cm⁻¹, 3.0 km/s, 6.7 ps, 1.4%; branch 2 at q = (1/11, 1/3, 0), ×4, 40 cm⁻¹, 2.8 km/s, 4.2 ps, 1.3%; branch 2 at q = (1/11, 0, 0), ×2, 28 cm⁻¹, 3.3 km/s, 4.5 ps, 1.2%; branch 2 at q = (1/11, 1/3, 1/7), ×8, 45 cm⁻¹, 2.2 km/s, 3.2 ps, 1.2%; branch 1 at q = (1/11, 0, 0), ×2, 26 cm⁻¹, 3.4 km/s, 4.0 ps, 1.1%. The modes nearest Γ also stand for the longer waves that the mesh misses, so their shares, and those of the lowest frequencies, depend on the mesh. The four-phonon rates are sampled at random, so the lifetime and share of a mode that is scattered mostly that way can be far off.", "It would be 11% higher without four-phonon scattering, the same with one isotope of each element, and the same by relaxation times, which treat every collision as resisting the flow. Tunnelling between modes gives 55% of it, or 0.98 W/(m K), which is left out of the shares of the heat above. Tunnelling isn't calculated again for any figure in grains, with one isotope or without four-phonon scattering. Our own correction for the longest sound waves, which phono3py's mesh samples poorly, gives 3% of the conductivity. In grains of 100 nm, whose walls scatter every phonon, it is 1.77 W/(m K), or 98% as much.", "At 600 K its phonons are strongly damped. Heat then also shifts their frequencies, which is left out, and can change the value by a third or more.", "A separate calculation of its harmonic spectrum, by frozen waves, found no imaginary mode at its own wavevectors."]}, "run_times": {"this_property": ["Drawing of randomly displaced supercells: 2 s on 4 vCPUs (AMD EPYC).", "r²SCAN single point, 54 runs: from 9 s (112 atoms, 2 k-points) to 47 s (140 atoms, 6 k-points) on 16 vCPUs (AMD EPYC), summing to 16 min.", "r²SCAN DFPT permittivity and Born charges with their ground state (28 atoms, 24 k-points, 24-point k-mesh for the density and further k-points of its own for the field's response): 24 s on 16 vCPUs (AMD EPYC).", "phono3py and FourPhonon, phonon Boltzmann transport with three-phonon scattering and randomly sampled four-phonon processes, after a fit of force constants to given forces (28 atoms, 231 three-phonon q-points): 5.5 min on 16 vCPUs (AMD EPYC).", "Together these used 5.8 vCPU-hours."]}}